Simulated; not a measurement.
{"formula": "CaIr2Al3", "space_group": "Cmcm", "property": "Mössbauer parameters", "of": {"nucleus": "193Ir"}, "method": {"name": "r²SCAN", "program": "dft", "known_error": "These runs use's own PAW data, which differ from the ground state's."}, "notes": ["Spin–orbit coupling is left out, which can move the gradients at and beside Ir. In our tests it moved some heavy elements' by next to nothing, and Bi's in Bi₂Se₃ by over half."], "structure": {"cell": {"a": 9.761, "b": 7.963, "c": 5.595}, "sites": [["Ca", "4c", 0, 0.1444, 0.25], ["Ir", "8e", 0.2897, 0, 0], ["Al", "4c", 0, 0.5396, 0.25], ["Al", "8g", 0.1925, 0.7731, 0.25]], "relaxed_in": "r²SCAN", "starting_structure": "a calculated one from the Alexandria database"}, "values": {"sites": {"Ir": {"isomer_shift_mm_per_s": 0.41, "quadrupole_splitting_mm_per_s": -4.73, "Vzz_1e21_V_per_m2": -30.7, "asymmetry": 0.0, "Vzz_axis": "along c"}}}, "ground_state": {"method": "r²SCAN", "program": "dft", "energy_above_hull_meV_per_atom": 50, "magnetic_order": "none"}, "notes_on_the_results": {"notes": ["The parameters are for atoms at rest. Velocities are for the γ ray of 73 keV. The splitting has the sign of eQVzz, for the ground level's tabulated quadrupole moment Q of +751 mb (Stone, IAEA, INDC(NDS)-0833, 2021).", "By Löwdin's projections in the DFT code, Ir's d orbitals hold 8.23 electrons, and dxy + dx²−y² − (dxz + dyz)/2 − dz² is +0.13, with z along the axis of Vzz. These counts move charge from anions to cations, so they compare only between sites with like neighbours, and to about 0.03 electron. A positive imbalance makes Vzz more positive, but uneven p orbitals, which aren't counted, often outweigh it.", "The isomer shift is against Ir metal, from the density at the nucleus by a straight line that is fitted to the measured shifts of 7 sites. So few sites make the known error itself unsure, and five of them are complex ions, which we calculated in salts of our own choice."]}, "run_times": {"this_property": ["r²SCAN single point with electric field gradients (12 atoms, 900 k-points): 95 s on 4 vCPUs (Intel Xeon).", "r²SCAN single point with electric field gradients on a coarser k-mesh as a check (12 atoms, 420 k-points): 35 s on 4 vCPUs (Intel Xeon).", "r²SCAN single point (12 atoms, 420 k-points): 10 s on 16 vCPUs (AMD EPYC).", "Together these used 11 vCPU-minutes."]}}